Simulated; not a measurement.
{"formula": "Y3Mg3ZnGa2", "space_group": "P-62m", "property": "plasma frequency and Fermi velocity", "method": {"name": "r²SCAN", "program": "The DFT code and BoltzTraP2 26.3.1", "known_error": "In our tests on 28 metals, its plasma frequencies missed the measured ones by 13% in the median and were mostly too high, most of all in the magnets Fe and FeSn, at 1.7 and 2.6 times the measured."}, "notes": ["BoltzTraP2 interpolated the bands from 96 irreducible k-points. The sums over the Fermi surface are at 300 K, without spin–orbit coupling. The plasma frequency is Drude's, unscreened. All electrons are taken to have one mean free path λ, which isn't calculated. Correlations that make electrons heavier are left out."], "structure": {"cell": {"a": 7.308, "c": 4.369}, "sites": [["Y", "3f", 0.4233, 0, 0], ["Mg", "3g", 0.757, 0, 0.5], ["Zn", "1a", 0, 0, 0], ["Ga", "2d", "1/3", "2/3", 0.5]], "relaxed_in": "r²SCAN", "starting_structure": "a calculated one from the Open Quantum Materials Database"}, "values": {"plasma_frequency_eV": 2.82, "rms_fermi_velocity_1e5_m_per_s": 4.18, "resistivity_times_mean_free_path_1e-16_ohm_m2": 28.6, "lowest_plasma_frequency_eV": 1.92, "highest_plasma_frequency_eV": 4.06, "resistivity_times_mean_free_path_along_best_axis_1e-16_ohm_m2": 14.3, "resistivity_times_mean_free_path_along_worst_axis_1e-16_ohm_m2": 57.0}, "ground_state": {"method": "r²SCAN", "program": "dft", "energy_above_hull_meV_per_atom": 0, "magnetic_order": "none"}, "notes_on_the_results": {"notes": ["The plasma frequency is 1.92 eV in the ab plane and 4.06 along c, with a root mean square of 2.82. On their own k-mesh, these sums have 0.39 states per eV and atom at the Fermi level.", "The resistivity times λ is 57.0 × 10⁻¹⁶ Ω m² in the ab plane and 14.3 along c, with a harmonic mean of 28.6."]}, "run_times": {"this_property": ["r²SCAN single point with band energies, 2 runs (9 atoms, 324 k-points): 23 s (bands at 48 k-points) and 30 s (bands at 96 k-points) on 4 vCPUs (AMD EPYC).", "r²SCAN single point with band energies (9 atoms, 324 k-points, bands at 320 k-points): 17 s on 16 vCPUs (AMD EPYC).", "BoltzTraP2, band interpolation and Boltzmann transport, 2 runs (9 atoms, 8 bands): 3 s (48 irreducible k-points) and 3 s (96 irreducible k-points) on 4 vCPUs (AMD EPYC).", "Together these used 8.5 vCPU-minutes."]}}